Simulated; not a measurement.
{"formula": "LiScO2", "space_group": "I4_1/amd", "property": "point defect", "of": {"defect": "interstitial H"}, "method": {"name": "DD-RSH-CAM supercell at one k-point, with the atoms held where r²SCAN left them after a search in PBEsol, and corrected for its size", "program": "VASP 6.6.1, with our DFT code for the band gap and the permittivities, and pydefect 0.10.1 for the correction", "known_error": "Hydrogen's levels were 0.13 eV from measured ones on average in eight semiconductors, though in wide gaps it came out deep where a shallow state is also seen."}, "notes": ["Charges from +1 to −1 were calculated, in a supercell of 96 atoms whose images lie 10.0 Å apart. There, at one mean-value k-point, away from Γ, VASP relaxed ten defect structures with PBEsol, and then, with r²SCAN, the best at each charge that the defect held. A relaxation stops, often at its first step in the second functional, once it is predicted to gain under 4 meV more in the first or 8 meV in the second, and that gain is counted. One that runs out of steps may have up to 50 meV left. The size correction (after Kumagai and Oba) uses a static permittivity of 17 to 35 by axis.", "VASP then ran DD-RSH-CAM on four of the defect's structures and on the perfect cell, with the atoms held. Those are the states that were stable in r²SCAN or might become so, and the hybrid hasn't tested any other charge. The valence-band top is the perfect cell's highest level, moved by r²SCAN's step from its k-point to the true top, and the gap of 7.5 eV is DD-RSH-CAM's by our DFT code. DD-RSH-CAM's share of exact exchange falls from 100% at short range to 25% at long range, which is the inverse of the crystal's electronic permittivity, and is half way between at 0.3 Å.", "Only its likeliest places were calculated, so a lower one may have been missed. Only the nearest neighbours are listed, so longer bonds may be left out.", "In our tests on nine oxides of Zn, Cd or main-group metals, DD-RSH-CAM's gap was always wider than the measured one, by 0.7 eV on average. So this gap may be too wide, and levels may lie nearer one edge or both than is given.", "The remaining notes are on the crystal's structure and ground state.", "The gap in r²SCAN is typically 20 to 30% too narrow, by our tests."], "caution": "The crystal's structure or ground state is in some doubt; see the notes after the results.", "values": {"host_band_gap_eV": 7.45, "stable_charges": [1, -1], "transition_levels": [{"charges": "+1/-1", "above_valence_band_eV": 5.45, "below_conduction_band_eV": 2.0}]}, "structure": {"origin_choice": 2, "cell": {"a": 4.18, "c": 9.277}, "sites": [["Li", "4a", 0, 0.75, 0.125], ["Sc", "4b", 0, 0.25, 0.375], ["O", "8e", 0, 0.25, 0.1461]], "relaxed_in": "r²SCAN", "starting_structure": "a calculated one from the Materials Project"}, "ground_state": {"method": "r²SCAN", "program": "our DFT code", "energy_above_hull_meV_per_atom": 0, "magnetic_order": "none"}, "notes_on_the_results": {"notes": ["As the Fermi level rises through the gap, the defect's charge goes from +1 to −1. (+1/−1) lies 5.45 eV above the valence-band top and 2.00 eV below the conduction-band bottom. It takes more than one electron at once (negative U), and there the charge 0 lies 1.25 eV higher.", "Counting from the valence-band top, the study from r²SCAN's energies, in HSE06's gap of 5.8 eV, has (+1/−1) at 4.31 eV. That puts (+1/−1) 1.44 eV below HSE06's conduction-band bottom.", "At a charge of +1, it has 1 O at 0.98 Å. At a charge of −1, it has 2 Li at 1.84 Å, 2 Sc at 1.89 Å and 4 O at 2.16 to 2.21 Å.", "The remaining notes are on the crystal's structure and ground state.", "Learned potentials relaxed some other structures of this formula and put them higher, and DFT didn't calculate them, so one may still be lower."]}, "run_times": {"this_property": ["Our DFT code, r²SCAN DFPT permittivity and Born charges with their ground state (8 atoms, 128 k-points, further k-points of its own for the field's response): 12 s on 4 vCPUs (Intel Xeon Platinum 8259CL).", "Our DFT code, RPA@r²SCAN dielectric matrix at one q-point with its ground state (8 atoms, 9 k-points, 728 empty bands, 150 eV screening cutoff): 11 s on 4 vCPUs (Intel Xeon).", "Our DFT code, DD-RSH-CAM single point (8 atoms, 75 k-points): 11 s on 16 vCPUs (Intel Xeon).", "Our DFT code, DD-RSH-CAM's screened stand-in single point with band energies (8 atoms, 75 k-points, bands at 2 k-points): 22 s on 16 vCPUs (Intel Xeon).", "Our DFT code, r²SCAN single point (8 atoms, 128 k-points): 4 s on 4 vCPUs (Intel Xeon 6975P-C).", "Our DFT code, HSE06 single point with band energies (8 atoms, 75 k-points, bands at 2 k-points): 14 s on 16 vCPUs (Intel Xeon).", "Our DFT code, r²SCAN single point with band energies (8 atoms, 245 k-points, bands at 4 k-points): 10 s on 4 vCPUs (Intel Xeon).", "Our DFT code, r²SCAN DFPT Γ-point phonons, permittivity and Born charges with their ground state (8 atoms, 128 k-points, further k-points of its own for the field's response): 22 s on 4 vCPUs (AMD EPYC).", "pydefect, finite-size charge corrections, 15 runs: 2 to 5 s each on 4 vCPUs (AMD EPYC), summing to 48 s.", "Its runs, timed or not, include those on the perfect crystal, and the semilocal search for the defect's structures."]}}